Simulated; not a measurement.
{"formula": "LiInSnO4", "space_group": "Imma", "property": "Bader charges", "method": {"name": "r²SCAN, with Bader's analysis of the density", "program": "our DFT code", "known_error": "In our tests on over 100 crystals, our DFT code's and VASP's mean charges of an element differed by 0.01 e in the median, and by about 0.3 e at most, in perchlorates, where our DFT code's match a calculation with all the electrons."}, "notes": ["A Bader charge is not an oxidation state: in a salt it's usually smaller, and in an alloy it also counts how the atoms share the space.", "Our own script averages the atoms' charges, and gives any maximum of the density on a bond between two like atoms of a non-metal or metalloid to those atoms.", "The values leave out spin–orbit coupling.", "The remaining notes are on the crystal's structure and ground state.", "The gap in r²SCAN is typically 20 to 30% too narrow, by our tests."], "structure": {"cell": {"a": 6.255, "b": 6.363, "c": 8.957}, "sites": [["Li", "4e", 0, 0.25, 0.6116], ["In", "4a", 0, 0, 0], ["Sn", "4c", 0.25, 0.25, 0.25], ["O", "8h", 0, 0.0292, 0.2453], ["O", "8i", 0.2346, 0.25, 0.0195]], "relaxed_in": "r²SCAN", "starting_structure": "a calculated one from the Alexandria database"}, "values": {"mean_charges_e": {"Li": 0.92, "In": 1.92, "Sn": 2.49, "O": -1.33}, "mean_basin_volumes_Å3": {"Li": 3.7, "In": 11.7, "Sn": 10.1, "O": 15.9}}, "ground_state": {"method": "r²SCAN", "program": "our DFT code", "energy_above_hull_meV_per_atom": 29, "magnetic_order": "none"}, "run_times": {"this_property": ["Our DFT code, r²SCAN single point with Bader charges (14 atoms, 6×6×6 k-mesh): 26 s on 4 vCPUs (Intel Xeon)."]}}